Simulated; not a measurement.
{"formula": "LiFePO4", "space_group": "Pnma", "property": "dielectric response", "method": {"name": "r²SCAN+U (U = 2.5 eV on Fe) finite displacements for the vibrations and the Born charges, by forces and Berry phases, and HSE06 perturbation theory for the electronic permittivity, at 0 K, in its magnetic order", "program": "dft", "known_error": "In our tests of this method on magnetic insulators in which HSE06 gave a value, most of them with a U, the electronic permittivity was typically 5% from the measured one (12 crystals, whose mean errors reached 10%), and the static one typically 7% (15, many measured at room temperature, whose mean errors reached 21%)."}, "notes": ["Perturbation theory here doesn't take r²SCAN with spin, so the electronic permittivity is HSE06's, on the same structure.", "The indices and the reflectance, at normal incidence, hold well below the gap and above the vibrations, and the polarisability is by Clausius and Mossotti's relation. A single permittivity is a mean over directions, and the single index and the reflectance follow from the mean electronic permittivity. The principal indices are listed lowest first, and the birefringence is their spread.", "Tensors have x along a and y in the plane of a and b, and a Born tensor is that of the atom at its site's listed position, with a row for each direction of the field. An element's sites are numbered in the structure's order.", "The listed frequencies are harmonic, at Γ and transverse, with each degenerate set given once. Stability away from Γ wasn't calculated.", "The remaining notes are on the crystal's structure and ground state.", "In our tests on oxides, the gap in r²SCAN with a U missed measured ones by 0.5 eV on average, and was about as often too wide as too narrow.", "r²SCAN+U can choose the wrong magnetic order, or give one to a crystal that really has none."], "values": {"static_permittivity": 8.21, "electronic_permittivity": 2.92, "ionic_permittivity": 5.3, "refractive_index": 1.71, "principal_refractive_indices": [1.702, 1.706, 1.713], "birefringence": 0.011, "reflectance_below_the_gap": 0.068, "electronic_polarisability_Å3_per_formula_unit": 6.76, "static_permittivity_tensor": [[8.51, 0, 0], [0, 8.39, 0], [0, 0, 7.73]], "electronic_permittivity_tensor": [[2.91, 0, 0], [0, 2.94, 0], [0, 0, 2.9]], "born_charges_e": [{"site": "Li", "mean": 1.11, "tensor": [[0.98, -0.21, 0.04], [-0.13, 1.05, -0.08], [0.01, -0.05, 1.3]]}, {"site": "Fe", "mean": 2.37, "tensor": [[2.47, 0, 0.03], [0, 2.59, 0], [0.01, 0, 2.05]]}, {"site": "P", "mean": 3.46, "tensor": [[3.44, 0, -0.12], [0, 3.54, 0], [0.17, 0, 3.39]]}, {"site": "O1", "mean": -1.69, "tensor": [[-2.4, 0, -0.17], [0, -1.29, 0], [-0.02, 0, -1.39]]}, {"site": "O2", "mean": -1.65, "tensor": [[-1.4, 0, 0.2], [0, -1.21, 0], [0.25, 0, -2.33]]}, {"site": "O3", "mean": -1.8, "tensor": [[-1.55, 0.38, 0.26], [0.52, -2.34, -0.07], [0.27, 0.01, -1.51]]}], "infrared_active_frequencies_cm-1": [143, 176, 181, 188, 194, 201, 204, 231, 236, 247, 252, 274, 298, 298, 345, 347, 351, 415, 457, 458, 469, 482, 495, 539, 565, 567, 624, 637, 929, 938, 939, 1026, 1071, 1094, 1132], "permittivity_that_each_adds": [0.06, 0.0, 0.01, 0.82, 0.21, 0.03, 0.03, 0.14, 1.26, 0.13, 0.34, 0.14, 0.05, 0.02, 0.01, 0.14, 0.48, 0.23, 0.11, 0.08, 0.13, 0.07, 0.01, 0.05, 0.06, 0.0, 0.05, 0.03, 0.26, 0.0, 0.0, 0.18, 0.13, 0.01, 0.01], "other_optical_frequencies_cm-1": [84, 102, 105, 135, 155, 160, 163, 164, 179, 190, 199, 208, 213, 222, 229, 240, 242, 259, 272, 286, 294, 300, 306, 325, 400, 414, 434, 435, 440, 448, 546, 563, 581, 583, 586, 621, 637, 934, 943, 943, 980, 987, 1003, 1014, 1069, 1083], "highest_polar_longitudinal_frequency_cm-1": 1169}, "measured": ["Measured: refractive index 1.695 (triphylite, at 589 nm, middle principal value).", "Measured: refractive index 1.7 (triphylite, at 589 nm, middle principal value).", "Measured: size of the birefringence 0.007 (triphylite, at 589 nm)."], "structure": {"cell": {"a": 10.318, "b": 6.01, "c": 4.688}, "sites": [["Li", "4a", 0, 0, 0], ["Fe", "4c", 0.2186, 0.25, 0.4717], ["P", "4c", 0.4063, 0.25, 0.9169], ["O", "4c", 0.044, 0.25, 0.7102], ["O", "4c", 0.4051, 0.25, 0.2419], ["O", "8d", 0.1651, 0.5462, 0.2844]], "relaxed_in": "r²SCAN+U (U = 2.5 eV on Fe)", "starting_structure": "a measured one from the Crystallography Open Database"}, "ground_state": {"method": "r²SCAN+U", "program": "dft", "energy_above_hull_meV_per_atom": 0, "magnetic_order": "antiferromagnetic"}, "notes_on_the_results": {"notes": ["Of the 5.30 that the ions add to the mean permittivity, 1.26 comes from the vibration at 236 cm⁻¹ (kinetic energy 44% Li, 27% O and 21% Fe), 0.82 from that at 188 cm⁻¹ (53% O, 22% Li and 21% Fe) and 0.48 from that at 351 cm⁻¹ (47% Li and 42% O). The polar vibrations' mean frequency, weighted by what each adds and taken over inverse squares, is 263 cm⁻¹.", "The lowest optical vibration's kinetic energy is 46% O, 24% P and 21% Fe, and the highest one's 56% O and 43% P.", "The structure's symmetry forbids piezoelectricity.", "For comparison, the crystal was relaxed again and calculated wholly in PBEsol, with a U of 3.5 eV on Fe. Its volume there is 0.3% smaller. Its gap on the k-mesh is then 3.25 eV. That gives a mean electronic permittivity of 3.23 and a static one of 8.80, with the lowest vibration at 83 cm⁻¹. That relaxation, and any run in PBEsol with phonons or Berry phases, count in this record's times, but not in its values."]}, "run_times": {"this_property": ["r²SCAN+U finite-difference Γ-point phonons with their ground state (28 atoms, 36 k-points, spin-polarised): 32 min on 16 vCPUs (Intel Xeon).", "r²SCAN+U single point with Berry-phase polarisation, 26 runs (28 atoms, 60 k-points, spin-polarised): 13 to 67 s each on 16 vCPUs, summing to 17 min.", "HSE06 single point (28 atoms, 12 k-points, spin-polarised): 3.6 min on 16 vCPUs (Intel Xeon).", "HSE06 DFPT permittivity and Born charges with their ground state (28 atoms, 12 k-points, further k-points of its own for the field's response, spin-polarised): 2.5 min on 32 vCPUs (AMD EPYC).", "PBEsol+U single point, 3 runs (28 atoms, spin-polarised): from 21 s (36 k-points) to 1.7 min (140 k-points) on 4 vCPUs (Intel Xeon), summing to 2.6 min.", "PBEsol+U search for the lowest filling of the orbitals (28 atoms, 12 k-points, spin-polarised, light settings): 56 s on 4 vCPUs (Intel Xeon Platinum 8259CL).", "PBEsol+U relaxation (28 atoms, 36 k-points, spin-polarised, 6 steps): 23 s on 16 vCPUs (AMD EPYC).", "PBEsol+U single point with band energies, 2 runs (28 atoms, 140 k-points, spin-polarised): 31 s (bands at 15 k-points) and 54 s (bands at 73 k-points) on 16 vCPUs (AMD EPYC).", "PBEsol+U DFPT Γ-point phonons, permittivity and Born charges with their ground state (28 atoms, 36 k-points, spin-polarised): 24 min on 16 vCPUs (AMD EPYC).", "Together these used 23 vCPU-hours."]}}